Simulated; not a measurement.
{"title": "Sn dissolved in hexagonal NbN", "series": ["Guests in hexagonal NbN, between the sites", "Guests in hexagonal NbN, on the N site", "Guests in hexagonal NbN, on the Nb site", "Sn in conducting nitrides, between the sites", "Sn in conducting nitrides, on a metal's site", "Sn in conducting nitrides, on a non-metal's site"], "method": "Plane-wave PAW DFT in our DFT code, in a neutral periodic cell of the ideal crystal, of fixed size, at 0 K, with no zero-point energy or spin–orbit coupling. The learned potentials PET-MAD-S 1.6 and PET-OMat-S 1.0 proposed starting structures, and give none of the values. r²SCAN relaxed them with quicker settings: a 2×2×2 k-mesh, a smearing of 0.2 eV, coarser grids, larger cores for a host's late metals, and plane waves that fade out around 390 eV. r²SCAN's energies are single points at those structures, on a 6×6×6 mesh (interpolated from a coarser one) with that cutoff at 510 eV and a search for lower electronic and magnetic states, and are extrapolated from a smearing of 0.1 eV to none. PBEsol, RPBE and optB86b-vdW gave single points on the coarse mesh, with spin only where r²SCAN has moments and with those structures stretched to each one's own lattice, and take r²SCAN's correction for the mesh.", "definitions": "A solution energy is that of putting one guest atom in the crystal, and is positive where that costs energy. The guest comes from white (β) Sn. A removed host atom goes to a reservoir at either of two limits. Each is where the host meets that pure element (body-centred cubic Nb; N₂ gas) or, if that comes first, where the other element's vacancies cost nothing. Each method has its own limits, which are named as in r²SCAN. These are outer bounds, which ignore antisites, the host's other compounds and any that the guest would form. A relaxation volume is by how much the defect would swell the crystal at a fixed shape (which the bulk modulus also assumes), from the cell's pressure. The strain energy is roughly what that swelling would take off the solution energy, and hasn't been taken off. A route's highest saddle includes the making of any vacancy, and so is its activation energy in equilibrium, along its easiest direction. Routes and sites that aren't listed aren't compared, and may be lower.", "known_errors": "These solution energies haven't been checked against measurements. Interstitials' barriers in compounds haven't been checked against measurements. In compounds, activation energies were on average 51% off the measured ones, and 9 of 10 were too high. That misses our mark for the values. In tests, a final mesh 1.6 times as dense moved 9 solution energies by 0.03 eV on average (0.9% of their size, and 0.06 eV at most). Cells of twice the size moved 15 solution energies by 0.05 eV on average (1.4% of their size, and 0.19 eV at most). VASP in our DFT code's place moved 9 solution energies by 0.01 eV on average (0.3% of their size, and 0.03 eV at most).", "doubts": ["Some of these results are doubtful; see the notes after them."], "host": {"name": "hexagonal NbN", "structure": "WC type", "space_group": "P-6m2 (187)", "r²SCAN lattice constants, Å": [2.953, 2.953, 2.876], "r²SCAN bulk modulus, GPa": 332, "supercell": "128 sites, at least 11.5 Å from their images", "formation energy, eV per atom": {"r²SCAN": -1.33, "PBEsol": -1.33, "RPBE": -0.95, "optB86b-vdW": -1.34}, "r²SCAN mean Bader charges, e": {"Nb": 1.59, "N": -1.59}, "r²SCAN chemical potentials, in eV from the pure elements'": {"Nb-rich": {"Nb": 0.0, "N": -2.66}, "N-rich": {"Nb": -2.66, "N": 0.0}}}, "sites": {"on the Nb site": {"solution energy, eV": {"against pure Nb": {"r²SCAN": 5.24, "PBEsol": 5.0, "RPBE": 4.9, "optB86b-vdW": 5.06}, "Nb-rich": {"r²SCAN": 5.24, "PBEsol": 5.0, "RPBE": 4.9, "optB86b-vdW": 5.06}, "N-rich": {"r²SCAN": 2.58, "PBEsol": 2.34, "RPBE": 2.99, "optB86b-vdW": 2.39}}, "agreement": "r²SCAN, PBEsol, RPBE and optB86b-vdW put its value against pure Nb from 4.90 to 5.24 eV, a spread of 6% of r²SCAN's value.", "in r²SCAN": {"guest's nearest atoms' distances, Å": {"N": [2.36, 2.36, 2.36, 2.36, 2.36, 2.36], "Nb": [2.91, 2.91, 2.95, 2.95, 2.95, 2.95, 2.95, 2.95]}, "guest's Bader charge, e": 1.18, "guest's Bader volume, Å³": 13.5, "guest's moment, μB": 0.0, "relaxation volume, Å³": 4.4, "those distances in the perfect crystal, Å": {"N": [2.23, 2.23, 2.23, 2.23, 2.23, 2.23], "Nb": [2.88, 2.88]}, "guest's distance from the site, Å": 0.0, "largest move of a host atom, Å": 0.14, "strain energy of the fixed cell, eV": 0.01, "atoms around the guest (x y z from it, Å)": "N 1.54 -0.89 1.56; N 1.54 -0.89 -1.56; N 0.00 1.78 1.56; N -1.54 -0.89 1.56; N 0.00 1.78 -1.56; N -1.54 -0.89 -1.56; Nb 0.00 0.00 2.91; Nb 0.00 0.00 -2.91; Nb 1.47 -2.55 0.00; Nb 2.95 0.00 0.00; Nb -1.47 -2.55 0.00; Nb 1.48 2.55 0.00; Nb -2.95 0.00 0.00; Nb -1.48 2.55 0.00"}}, "on the N site": {"solution energy, eV": {"against pure N": {"r²SCAN": 11.43, "PBEsol": 11.16, "RPBE": 10.32, "optB86b-vdW": 11.12}, "Nb-rich": {"r²SCAN": 8.78, "PBEsol": 8.49, "RPBE": 8.41, "optB86b-vdW": 8.45}, "N-rich": {"r²SCAN": 11.43, "PBEsol": 11.16, "RPBE": 10.32, "optB86b-vdW": 11.12}}, "agreement": "r²SCAN, PBEsol, RPBE and optB86b-vdW put its value against pure N from 10.32 to 11.43 eV, a spread of 10% of r²SCAN's value.", "in r²SCAN": {"guest's nearest atoms' distances, Å": {"Nb": [2.45, 2.45, 2.45, 2.45, 2.45, 2.45], "N": [2.96, 2.96, 3.0, 3.0, 3.01, 3.01, 3.01, 3.01]}, "guest's Bader charge, e": -0.52, "guest's Bader volume, Å³": 16.3, "guest's moment, μB": 0.0, "relaxation volume, Å³": 20.8, "those distances in the perfect crystal, Å": {"Nb": [2.23, 2.23, 2.23, 2.23, 2.23, 2.23], "N": [2.88, 2.88]}, "guest's distance from the site, Å": 0.0, "largest move of a host atom, Å": 0.22, "strain energy of the fixed cell, eV": 0.32, "atoms around the guest (x y z from it, Å)": "Nb 0.00 -1.89 1.56; Nb 1.64 0.95 1.56; Nb -1.64 0.94 1.56; Nb 0.00 -1.89 -1.56; Nb 1.64 0.95 -1.56; Nb -1.64 0.94 -1.56; N 0.00 0.00 2.96; N 0.00 0.00 -2.96; N 3.00 0.02 0.00; N 1.48 -2.61 0.00; N -1.48 -2.61 0.00; N 1.52 2.59 0.00; N -3.01 0.02 0.00; N -1.52 2.59 0.00"}}, "added, as an interstitial": {"solution energy, eV": {"r²SCAN": 14.04, "PBEsol": 13.81, "RPBE": 13.29, "optB86b-vdW": 13.66}, "agreement": "r²SCAN, PBEsol, RPBE and optB86b-vdW put it from 13.29 to 14.04 eV, a spread of 5% of r²SCAN's value.", "in r²SCAN": {"form": "The guest is on a site of N, 0.04 Å from its centre. An atom of N (2.0 Å from the guest) lies off the sites, 1.91 Å from an atom of Nb.", "guest's nearest atoms' distances, Å": {"N": [2.01], "Nb": [2.47, 2.47, 2.47, 2.47, 2.52, 2.52]}, "guest's Bader charge, e": -0.1, "guest's Bader volume, Å³": 15.3, "guest's moment, μB": 0.0, "relaxation volume, Å³": 30.2, "atoms around the guest (x y z from it, Å)": "N 1.30 -0.75 1.35; Nb -1.66 0.96 -1.55; Nb 1.62 0.97 -1.59; Nb -0.03 -1.89 -1.59; Nb -1.66 0.96 1.56; Nb 1.66 1.11 1.54; Nb -0.13 -2.00 1.54; N -0.02 0.01 -2.96; N -1.54 2.60 0.00; N -3.02 0.04 0.00; N 1.50 2.64 -0.04; N -1.54 -2.62 -0.04; N -0.17 0.10 3.04; N 3.05 0.09 -0.13; N 1.45 -2.69 -0.13", "strain energy of the fixed cell, eV": 0.68}}}, "compared": {"Nb-rich": {"lowest of these sites": {"r²SCAN": "Nb site", "PBEsol": "Nb site", "RPBE": "Nb site", "optB86b-vdW": "Nb site"}, "each route's highest saddle over the guest on its lowest site, eV": {"as an interstitial": {"r²SCAN": 12.07, "PBEsol": 11.95, "RPBE": 11.35, "optB86b-vdW": 11.84}, "by Nb vacancies": {"r²SCAN": 6.56, "PBEsol": 6.58, "RPBE": 5.77, "optB86b-vdW": 6.55}, "by N vacancies": {"r²SCAN": 9.06, "PBEsol": 8.63, "RPBE": 8.41, "optB86b-vdW": 8.55}}, "lowest of these routes": {"r²SCAN": "by Nb vacancies", "PBEsol": "by Nb vacancies", "RPBE": "by Nb vacancies", "optB86b-vdW": "by Nb vacancies"}}, "N-rich": {"lowest of these sites": {"r²SCAN": "Nb site", "PBEsol": "Nb site", "RPBE": "Nb site", "optB86b-vdW": "Nb site"}, "each route's highest saddle over the guest on its lowest site, eV": {"as an interstitial": {"r²SCAN": 14.72, "PBEsol": 14.61, "RPBE": 13.26, "optB86b-vdW": 14.51}, "by Nb vacancies": {"r²SCAN": 3.9, "PBEsol": 3.92, "RPBE": 3.86, "optB86b-vdW": 3.88}, "by N vacancies": {"r²SCAN": 17.03, "PBEsol": 16.61, "RPBE": 14.14, "optB86b-vdW": 16.56}}, "lowest of these routes": {"r²SCAN": "by Nb vacancies", "PBEsol": "by Nb vacancies", "RPBE": "by Nb vacancies", "optB86b-vdW": "by Nb vacancies"}}}, "notes_on_the_results": {"doubts": ["The route by N vacancies has doubts, which its own record lists."]}, "run_times": ["r²SCAN relaxation of the perfect supercell, in our DFT code (128 atoms): 78 s on 16 vCPUs (AMD EPYC).", "r²SCAN single points at the full cutoff, on the fine mesh with a search for lower electronic states, and on the coarse mesh, in our DFT code (128 atoms): 542 s on 16 vCPUs (AMD EPYC).", "single points in PBEsol, RPBE, optB86b-vdW, in our DFT code (128 atoms): 111 s on 8 vCPUs (AMD EPYC).", "relaxations of a reference crystal or molecule in each functional, in our DFT code, 8 runs (1 to 4 atoms): 7 to 29 s each on 8 vCPUs (AMD EPYC).", "a search for single sites' forms with the learned potential PET-OMat-S 1.0, which only proposes structures, 2 runs (128 atoms): 63 to 74 s each on 4 vCPUs (AMD EPYC, Intel Xeon).", "r²SCAN relaxations of one site, in our DFT code, 2 runs (128 atoms): 80 to 102 s each on 8 vCPUs (AMD EPYC, Intel Xeon).", "r²SCAN single points at the full cutoff, on the fine mesh with a search for lower electronic states, and on the coarse mesh, in our DFT code, 11 runs (128 to 129 atoms): 31 to 46 s each on one H100.", "single points in PBEsol, RPBE, optB86b-vdW, in our DFT code, 3 runs (128 to 129 atoms): 12 to 54 s each on one H100.", "a search for forms and paths with the learned potential PET-OMat-S 1.0, which only proposes structures (129 atoms): 3,232 s on 8 vCPUs (AMD EPYC).", "a stretch of the search for the lowest path, which is many r²SCAN relaxations and elastic bands, in our DFT code, 2 runs (129 atoms): 1,997 to 2,053 s each on one H100.", "a search for forms and paths with the learned potential PET-MAD-S 1.6, which only proposes structures (129 atoms): 8,514 s on 8 vCPUs (AMD EPYC)."]}